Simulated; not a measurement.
{"formula": "Tl4ScPu3S8", "space_group": "R-3m", "property": "altermagnetism and spin splitting", "method": {"name": "r²SCAN+rVV10", "program": "dft", "known_error": "Its classing of a given order agreed with a second analysis for all 137 antiferromagnets in our tests, so it is as sure as the calculated order and structure."}, "notes": ["The values leave out spin–orbit coupling.", "The remaining notes are on the crystal's structure and ground state.", "A partly filled 5f shell has several states in r²SCAN, and a calculation can end in one that is up to 0.1 eV per atom above the lowest, with another gap and another ranking of the magnetic orders.", "The moments on plutonium are the spins alone, without the orbital moment, which opposes the spin and is usually as large or larger. The real moments on plutonium, and their order, may be quite different, or they may vanish. With five 5f electrons plutonium's real moment is about 1 μB at most, and with six it is zero, so a larger spin here doesn't mean a larger real moment.", "r²SCAN puts the filled 5f levels of plutonium too high and the empty ones too low, so the real gap may be much wider than r²SCAN's.", "r²SCAN+rVV10 can choose the wrong magnetic order, or give one to a crystal that really has none."], "caution": "The crystal's structure or ground state is in some doubt; see the notes after the results.", "structure": {"cell": {"a": 8.038, "c": 22.194}, "sites": [["Tl", "3a", 0, 0, 0], ["Tl", "9e", 0.5, 0, 0], ["Sc", "3b", 0, 0, 0.5], ["Pu", "9d", 0.5, 0, 0.5], ["S", "6c", 0, 0, 0.2348], ["S", "18h", 0.1585, 0.8415, 0.5655]], "relaxed_in": "r²SCAN+rVV10", "starting_structure": "a calculated one from the Alexandria database"}, "values": {"is_altermagnet": false, "largest_spin_moment_within_a_sphere_μB": 4.7}, "ground_state": {"method": "r²SCAN+rVV10", "program": "dft", "energy_above_hull_meV_per_atom": 7, "magnetic_order": "antiferromagnetic"}, "notes_on_the_results": {"notes": ["In the calculated order, spins are parallel out to 6.96 Å, and opposed in all of the Pu–Pu pairs at 7.75 Å and in none at 8.04 Å. The real crystal's pattern can be another.", "It isn't an altermagnet, since a translation takes one spin's atoms to the other's, which makes the two spins' bands the same at every k-point. None of the orders that were searched is one.", "The remaining notes are on the crystal's structure and ground state.", "The ground state's band edges weren't searched for again with spin–orbit coupling, so its gap with that may be too wide."]}}